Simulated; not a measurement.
{"formula": "N2O4", "space_group": "P2_1/c", "property": "lattice thermal conductivity", "of": {"temperature_K": 300}, "method": {"name": "the phonons' Boltzmann equation by relaxation times, with three-phonon and isotope scattering, and wave-like tunnelling between branches, on forces from r²SCAN+rVV10", "program": "The DFT code and phono3py 4.13, with our own scripts for the force constants", "known_error": "In our tests near 300 K, some in PBEsol, crystals that were too anharmonic for this method or had imaginary modes came out at 0.3 to 4 times the measured value."}, "notes": ["An element's sites are numbered in the order in which the structure lists them.", "Wavevectors q are in the reciprocal axes of the conventional cell.", "The remaining notes are on the crystal's structure and ground state.", "In a crystal of molecules, the gap in r²SCAN+rVV10 was typically 35 to 45% narrower than by G₀W₀ in our tests."], "caution": "Some of these results are doubtful; see the notes after them.", "values": {"conductivity_W_per_m_K": null}, "structure": {"cell": {"a": 5.824, "b": 4.578, "c": 6.292, "beta": 119.32}, "sites": [["N", "4e", 0.1628, 0.0058, 0.0187], ["O", "4e", 0.2031, 0.687, 0.4151], ["O", "4e", 0.2894, 0.2034, 0.142]], "relaxed_in": "r²SCAN+rVV10", "starting_structure": "a calculated one from the Materials Project"}, "ground_state": {"method": "r²SCAN+rVV10", "program": "dft", "energy_above_hull_meV_per_atom": 0, "magnetic_order": "none"}, "notes_on_the_results": {"notes": ["The conductivity isn't settled, since the fitted force constants give imaginary phonons, among them one of 16i cm⁻¹ at q = (1/4, 0, −1/12) (in the Brillouin zone of P2_1/c), moving the atoms mostly along b, with 70% of its kinetic energy on O (35% on O2 and 34% on O1) and 30% on N, so the crystal may be unstable at 0 K in this method, though the error from the fit or the k-points can be as large in a soft mode.", "With the imaginary modes simply left out, phono3py gives 0.93 W/(m K) at 300 K, as a mean over directions, with principal values from 0.83 to 0.99. That is by relaxation times and tunnelling, and without four-phonon scattering. It may be far off, and counts as no value. In our test in DFT, five real crystals with modes of up to 110i cm⁻¹ came out at 0.3 to 1.9 times their measured conductivities.", "A separate calculation of its harmonic spectrum, by frozen waves, found no imaginary mode at its own wavevectors."]}, "run_times": {"this_property": ["Drawing of randomly displaced supercells: 2 s on 4 vCPUs (Intel Xeon).", "r²SCAN+rVV10 single point, 86 runs: from 3 s (48 atoms, 2×2×2 k-mesh) to 17 s (60 atoms, 9 k-points) on 16 vCPUs, summing to 9.1 min.", "r²SCAN+rVV10 single point, 36 runs: from 6 s (36 atoms, 2×2×2 k-mesh) to 13 s (48 atoms, 6 k-points) on 4 vCPUs (Intel Xeon), summing to 5.5 min.", "r²SCAN DFPT permittivity and Born charges with their ground state (12 atoms, 64 k-points, further k-points of its own for the field's response): 12 s on 16 vCPUs (AMD EPYC).", "phono3py, harmonic phonons, after a fit of force constants to given forces (12 atoms, 693 q-points): 77 s on 16 vCPUs (AMD EPYC).", "phono3py, phonon Boltzmann transport by relaxation times with three-phonon scattering, after a fit of force constants to given forces (12 atoms, 693 q-points): 3.8 min on 16 vCPUs (AMD EPYC).", "Together these used 4.2 vCPU-hours."]}}